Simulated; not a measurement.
{"material": "ScSi on GaSb(001)", "family": "semiconductors under one contact", "design": {"semiconductor": "GaSb", "face": "(001)", "contact": "ScSi"}, "name": "ScSi on GaSb(001)", "semiconductor": "GaSb", "semiconductor_face": "(001)", "contact": "ScSi", "contact_structure": "CrB type", "contact_space_group": "Cmcm", "spin": "none, so any magnetic order is left out", "terminating_element": null, "segregated_element": null, "method": "Periodic cells of alternating semiconductor and contact, each with two interfaces and its own orientation of the contact, which takes the strain. The learned potential PET-MAD chose each cell's endings and arrangement. Our DFT code then relaxed all but the semiconductor's middle in r²SCAN (PAW, 480 eV). A barrier joins r²SCAN's Fermi level to the bulk's HSE06 band edges through the electrostatic potential in that middle, with spin–orbit coupling in the valence edge. It and the interface energy are means of the cell's two interfaces. The interface energy is against the bulk semiconductor and the strained contact, whose strain energy is the learned potential's, at the chemical potentials given, which are in the middle of any range that is left free, and against the pure element for any added atoms. That with no reservoir has each cell at the potentials that favour it least, of those that the two crystals allow. A relaxation has settled once its forces are under 0.12 eV/Å and the next step promises under 0.03 eV, or once they are under 0.35 eV/Å and two steps have gained under 0.03 eV.", "check_against_measurements": {"summary": "The calculated electron barriers were compared with 84 published values, for cleanly laid metals and a few silicides on 16 semiconductors, and their difference between two semiconductors under one contact was 0.42 eV off (root mean square), or 0.38 eV without two partly finished cases. Diamond, SiC, GaN and ZnO were then set aside, as their barriers had been 0.6 to 1.2 eV off in separate checks of changing the contact, and on the other eleven it was 0.30 eV off, against 0.58 eV for predicting none, with barriers that were 0.16 eV too low on average, and nearly 0.4 eV on ZnS, ZnTe and CdTe. The difference between two contacts on one III–V crystal was worse than predicting none, and so was that between two nitrides or other such compounds on Si or Ge. On Ge, counting a later comparison, six of the seven contacts that were calculated under 0.35 eV measure 0.49 to 0.60. The ordered alloys, InAs, GaSb, AlSb, AlP, BP, BAs, BeTe, CdSe, the polar faces of CdS, compound contacts on any of these but Si and Ge, hole barriers, interface energies and the effect of changing the face are unchecked.", "properties": {"electron barrier": {"bar": "missed, with an error in a change of 0.42 eV, against a bar of 0.40 and 1.50 for predicting no change, once two partly finished cases are counted", "least_change_taken_as_resolved": "0.45 eV"}}, "failed": {"a barrier's change between two contacts on one III–V crystal": "an error in a change of 0.22 eV, against a bar of 0.40 and 0.17 for predicting no change", "a barrier's change between two nitrides or other such compounds on Si or Ge": "an error in a change of 0.36 eV, against a bar of 0.40 and 0.26 for predicting no change"}}, "notes": ["every interface is clean and at 0 K; the search lets the outer 3 to 4 Å of each crystal mix, which for a reactive metal can take up most or all of the contact, as that may be only 11 Å thick", "the search is short and can miss the lowest arrangement, and the barriers have no image lowering or band bending", "the k-mesh is shifted to leave out the zone's centre, so states at a band's very edge aren't sampled; a negative barrier means that the Fermi level lies in the band, and its size is rough", "VASP supplied the band edges' small steps from the k-mesh to the true extrema, and the spin–orbit shift"], "caution": "Some of these results are doubtful; see the notes after them.", "electron_barrier_eV": 0.17, "hole_barrier_eV": 0.36, "hse06_band_gap_eV": 0.54, "interface_energy_J_per_m2": -0.19, "interface_energy_with_no_reservoir_J_per_m2": 1.09, "values_are": "means over the cells", "cells_without_a_result": 0, "barrier_standard_error_eV": 0.14, "barrier_standard_error_is": "from the 0.14 eV by which such a contact's cells usually scatter", "chemical_potentials_against_the_elements_eV": {"Ga": -0.23, "Sb": -0.23, "Sc": -0.89, "Si": -0.89}, "cells": [{"contact_face": "(010)", "contact_strains_percent": [5.9, -2.8], "area_angstrom2": 75.2, "formula": "Ga32Sb38Sc32Si20", "electron_barrier_eV": 0.17, "hole_barrier_eV": 0.36, "interface_energy_J_per_m2": -0.19, "rough_electron_barriers_at_the_semiconductors_upper_and_lower_faces_from_the_field_in_its_middle_eV": [0.26, 0.09], "k_mesh": [4, 4, 1], "largest_force_eV_per_angstrom": 0.097, "relaxation_settled": true, "thickest_mixed_layer_angstrom": 3.2, "contact_atoms": 52, "contact_atoms_over_3.6_angstrom_from_the_semiconductors": 30, "structure_from_the_learned_potential": {"lattice_angstrom": [[8.672, 0.0, 0.0], [0.0, 8.672, 0.0], [0.761, -2.855, 39.454]], "species": ["Si", "Si", "Si", "Si", "Si", "Sc", "Sc", "Sc", "Sc", "Sc", "Sc", "Sc", "Sc", "Sc", "Sc", "Sb", "Sb", "Sb", "Sb", "Sb", "Ga", "Ga", "Ga", "Ga", "Sc", "Sb", "Sb", "Sb", "Sb", "Ga", "Ga", "Ga", "Ga", "Sb", "Sb", "Sb", "Sb", "Ga", "Ga", "Ga", "Ga", "Sb", "Sb", "Sb", "Sb", "Ga", "Ga", "Ga", "Ga", "Sb", "Sb", "Sb", "Sb", "Ga", "Ga", "Ga", "Ga", "Sb", "Sb", "Sb", "Sb", "Ga", "Ga", "Ga", "Ga", "Sb", "Sb", "Sb", "Sb", "Ga", "Ga", "Ga", "Ga", "Sb", "Sb", "Sb", "Sb", "Ga", "Ga", "Sc", "Ga", "Ga", "Sb", "Sb", "Sb", "Sb", "Sb", "Sc", "Sc", "Sc", "Sc", "Sc", "Sc", "Sc", "Sc", "Sc", "Sc", "Si", "Si", "Si", "Si", "Si", "Si", "Si", "Si", "Si", "Si", "Sc", "Sc", "Sc", "Sc", "Sc", "Sc", "Sc", "Sc", "Sc", "Sc", "Si", "Si", "Si", "Si", "Si"], "cartesian_positions_angstrom": [[8.328, 4.166, -17.179], [3.107, 5.891, -17.175], [4.858, 2.428, -17.166], [6.606, 7.636, -17.146], [1.376, 0.674, -17.136], [5.727, 5.044, -16.651], [2.247, 3.276, -16.639], [3.99, 8.489, -16.621], [7.456, 1.566, -16.587], [0.521, 6.753, -16.525], [8.319, 4.177, -14.436], [3.118, 5.903, -14.425], [6.632, 7.633, -14.354], [1.388, 0.64, -14.337], [4.841, 2.412, -14.34], [5.739, 5.005, -13.766], [2.204, 3.31, -13.732], [4.024, 8.488, -13.711], [7.486, 1.588, -13.583], [0.526, 6.699, -13.345], [5.189, 6.606, -11.616], [3.271, 2.151, -11.536], [2.698, 6.339, -11.485], [5.898, 2.219, -11.437], [8.59, 6.543, -10.406], [2.212, 0.022, -10.137], [6.426, 8.624, -10.094], [6.452, 4.452, -10.06], [2.148, 4.192, -9.95], [0.01, 0.102, -8.514], [8.609, 4.258, -8.434], [4.315, 8.644, -8.428], [4.321, 4.386, -8.407], [4.33, 6.517, -6.873], [4.341, 2.173, -6.917], [0.007, 6.524, -6.97], [-0.008, 2.156, -6.882], [6.504, 2.168, -5.366], [6.504, 6.504, -5.366], [2.168, 2.168, -5.366], [2.168, 6.504, -5.366], [6.504, 4.336, -3.833], [6.504, 8.672, -3.833], [2.168, 4.336, -3.833], [2.168, 8.672, -3.833], [0.0, 0.0, -2.3], [0.0, 4.336, -2.3], [4.336, 0.0, -2.3], [4.336, 4.336, -2.3], [0.0, 2.168, -0.766], [0.0, 6.504, -0.766], [4.336, 2.168, -0.766], [4.336, 6.504, -0.766], [2.168, 6.504, 0.766], [2.168, 2.168, 0.766], [6.504, 6.504, 0.766], [6.504, 2.168, 0.766], [2.168, 8.672, 2.3], [2.168, 4.336, 2.3], [6.504, 8.672, 2.3], [6.504, 4.336, 2.3], [4.336, 4.336, 3.833], [4.336, 0.0, 3.833], [0.0, 4.336, 3.833], [0.0, 0.0, 3.833], [4.336, 6.504, 5.366], [4.336, 2.168, 5.366], [0.0, 6.504, 5.366], [0.0, 2.168, 5.366], [6.503, 2.167, 6.853], [6.504, 6.501, 6.873], [2.167, 2.163, 6.968], [2.169, 6.504, 6.906], [6.394, 0.052, 8.407], [6.621, 4.283, 8.417], [2.144, 4.373, 8.518], [2.198, 8.626, 8.532], [0.002, 8.26, 9.916], [4.333, 4.712, 9.924], [6.492, 6.513, 10.068], [0.398, 5.554, 10.18], [3.887, 7.397, 10.215], [0.364, 1.351, 12.056], [3.932, 2.989, 12.07], [2.143, 6.5, 12.251], [5.58, 8.274, 12.292], [7.389, 4.751, 12.299], [2.94, 0.476, 12.982], [1.352, 3.859, 12.984], [4.754, 5.575, 12.985], [8.214, 7.447, 12.991], [6.488, 2.174, 13.047], [0.397, 1.299, 15.158], [3.898, 3.04, 15.158], [2.148, 6.506, 15.2], [5.59, 8.239, 15.216], [7.378, 4.774, 15.219], [3.0, 0.449, 15.744], [1.297, 3.894, 15.747], [4.759, 5.63, 15.753], [8.213, 7.383, 15.755], [6.486, 2.172, 15.774], [1.273, 8.249, 17.327], [4.738, 1.31, 17.329], [3.023, 4.764, 17.324], [8.228, 3.032, 17.332], [6.486, 6.507, 17.335], [2.146, 2.171, 17.952], [5.622, 3.904, 17.957], [3.876, 7.375, 17.952], [0.422, 5.638, 17.959], [7.347, 0.437, 17.957], [1.28, 8.234, 20.096], [4.742, 1.302, 20.086], [3.01, 4.771, 20.094], [8.22, 3.043, 20.094], [6.492, 6.503, 20.095], [2.142, 2.179, 20.714], [5.617, 3.91, 20.705], [3.887, 7.366, 20.712], [0.422, 5.633, 20.739], [7.349, 0.433, 20.71]]}, "structure_relaxed_in_r2scan": {"lattice_angstrom": [[8.672, 0.0, 0.0], [0.0, 8.672, 0.0], [0.79, -2.86, 39.513]], "species": ["Si", "Si", "Si", "Si", "Si", "Sc", "Sc", "Sc", "Sc", "Sc", "Sc", "Sc", "Sc", "Sc", "Sc", "Sb", "Sb", "Sb", "Sb", "Sb", "Ga", "Ga", "Ga", "Ga", "Sc", "Sb", "Sb", "Sb", "Sb", "Ga", "Ga", "Ga", "Ga", "Sb", "Sb", "Sb", "Sb", "Ga", "Ga", "Ga", "Ga", "Sb", "Sb", "Sb", "Sb", "Ga", "Ga", "Ga", "Ga", "Sb", "Sb", "Sb", "Sb", "Ga", "Ga", "Ga", "Ga", "Sb", "Sb", "Sb", "Sb", "Ga", "Ga", "Ga", "Ga", "Sb", "Sb", "Sb", "Sb", "Ga", "Ga", "Ga", "Ga", "Sb", "Sb", "Sb", "Sb", "Ga", "Ga", "Sc", "Ga", "Ga", "Sb", "Sb", "Sb", "Sb", "Sb", "Sc", "Sc", "Sc", "Sc", "Sc", "Sc", "Sc", "Sc", "Sc", "Sc", "Si", "Si", "Si", "Si", "Si", "Si", "Si", "Si", "Si", "Si", "Sc", "Sc", "Sc", "Sc", "Sc", "Sc", "Sc", "Sc", "Sc", "Sc", "Si", "Si", "Si", "Si", "Si"], "cartesian_positions_angstrom": [[8.299, 4.164, -17.217], [3.085, 5.896, -17.222], [4.827, 2.425, -17.2], [6.563, 7.639, -17.197], [1.353, 0.683, -17.183], [5.703, 5.045, -16.692], [2.221, 3.271, -16.656], [3.95, 8.492, -16.665], [7.422, 1.573, -16.609], [0.496, 6.763, -16.564], [8.29, 4.15, -14.498], [3.081, 5.878, -14.489], [6.559, 7.639, -14.429], [1.328, 0.685, -14.421], [4.807, 2.419, -14.407], [5.697, 4.994, -13.804], [2.178, 3.323, -13.697], [3.952, 8.49, -13.73], [7.428, 1.566, -13.578], [0.482, 6.717, -13.457], [5.145, 6.735, -11.81], [3.277, 2.163, -11.545], [2.687, 6.373, -11.491], [5.897, 2.221, -11.414], [8.528, 6.631, -10.622], [2.258, 0.038, -10.088], [6.465, 8.628, -10.034], [6.516, 4.458, -10.03], [2.185, 4.216, -9.922], [0.04, 0.074, -8.477], [8.635, 4.248, -8.419], [4.348, 8.635, -8.403], [4.37, 4.398, -8.412], [4.337, 6.513, -6.852], [4.348, 2.179, -6.916], [0.011, 6.506, -6.932], [0.009, 2.142, -6.862], [6.504, 2.168, -5.366], [6.504, 6.504, -5.366], [2.168, 2.168, -5.366], [2.168, 6.504, -5.366], [6.504, 4.336, -3.833], [6.504, 8.672, -3.833], [2.168, 4.336, -3.833], [2.168, 8.672, -3.833], [0.0, 0.0, -2.3], [0.0, 4.336, -2.3], [4.336, 0.0, -2.3], [4.336, 4.336, -2.3], [0.0, 2.168, -0.766], [0.0, 6.504, -0.766], [4.336, 2.168, -0.766], [4.336, 6.504, -0.766], [2.168, 6.504, 0.766], [2.168, 2.168, 0.766], [6.504, 6.504, 0.766], [6.504, 2.168, 0.766], [2.168, 8.672, 2.3], [2.168, 4.336, 2.3], [6.504, 8.672, 2.3], [6.504, 4.336, 2.3], [4.336, 4.336, 3.833], [4.336, 0.0, 3.833], [0.0, 4.336, 3.833], [0.0, 0.0, 3.833], [4.336, 6.504, 5.366], [4.336, 2.168, 5.366], [0.0, 6.504, 5.366], [0.0, 2.168, 5.366], [6.504, 2.164, 6.85], [6.503, 6.503, 6.89], [2.169, 2.162, 6.984], [2.168, 6.502, 6.898], [6.375, 0.051, 8.406], [6.624, 4.28, 8.403], [2.152, 4.384, 8.512], [2.174, 8.614, 8.521], [-0.021, 8.283, 9.956], [4.346, 4.712, 9.944], [6.498, 6.502, 10.123], [0.406, 5.56, 10.228], [3.908, 7.43, 10.243], [0.386, 1.339, 12.089], [3.921, 3.004, 12.087], [2.151, 6.506, 12.237], [5.606, 8.278, 12.283], [7.377, 4.739, 12.288], [2.97, 0.487, 13.007], [1.338, 3.854, 13.01], [4.757, 5.598, 12.995], [8.22, 7.42, 12.998], [6.489, 2.171, 13.048], [0.416, 1.3, 15.157], [3.887, 3.042, 15.157], [2.154, 6.507, 15.201], [5.596, 8.234, 15.215], [7.381, 4.777, 15.217], [3.009, 0.441, 15.755], [1.295, 3.902, 15.757], [4.753, 5.634, 15.749], [8.223, 7.378, 15.754], [6.488, 2.169, 15.772], [1.286, 8.248, 17.342], [4.748, 1.314, 17.346], [3.015, 4.766, 17.341], [8.226, 3.026, 17.35], [6.488, 6.506, 17.35], [2.15, 2.173, 17.956], [5.627, 3.915, 17.945], [3.887, 7.375, 17.948], [0.417, 5.636, 17.959], [7.349, 0.425, 17.952], [1.28, 8.235, 20.112], [4.747, 1.301, 20.108], [3.008, 4.77, 20.111], [8.222, 3.035, 20.113], [6.483, 6.505, 20.109], [2.144, 2.172, 20.712], [5.616, 3.907, 20.707], [3.882, 7.368, 20.719], [0.413, 5.635, 20.744], [7.354, 0.431, 20.717]]}}], "notes_on_the_results": {"notes": ["in cell 1 the two interfaces together are rich in the semiconductor's anions, as the search could choose among a face's endings and add atoms; a real contact with fewer to draw on could have another barrier", "at electron barriers under 0.20 eV the Fermi level is inside r²SCAN's own conduction band, whose electrons may hold the barrier up", "in its cell the two crystals have mixed, so the interface isn't abrupt: the barrier there is that of the mixed layer found, and not of the contact's own crystal and face, and the interface energy includes the heat of that reaction, as far as this thin cell and short search let it go", "the search could add or remove atoms at the chemical potentials given, as if from a reservoir, and the interface energy includes what that gained; had the two crystals been their only source, with pure elements left over, the same cells would give 1.09 J/m², or less if those elements reacted in turn", "the calculated gap is 0.2 to 0.4 eV narrower than the measured one"]}, "run_times": ["structure search with the learned potential PET-MAD, 2 runs (120 to 122 atoms): 742 to 823 s each on 16 vCPUs (AMD EPYC).", "r²SCAN relaxation in our DFT code (122 atoms): 102 s on 16 vCPUs (Intel Xeon).", "r²SCAN single point in our DFT code (122 atoms): 721 s on 16 vCPUs (AMD EPYC)."]}